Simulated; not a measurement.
{"formula": "MnSn2S3", "space_group": "Pnma", "property": "phonon spectrum", "method": {"name": "harmonic phonons by finite displacements in r²SCAN+rVV10", "program": "Our DFT code for the forces and phonopy 4.13 for the interpolation, with our own scripts for the force constants and sums", "known_error": "In our tests of r²SCAN, 11 of 136 crystals with a measured structure had an imaginary mode, and in 7 crystals whose lowest mode was at 20i to 73i cm⁻¹, VASP's lay within 9 cm⁻¹ of it."}, "notes": ["The force constants are from frozen waves at 8 distinct wavevectors, on a superlattice that is at least 8 Å across. One further wave was calculated apart, and the interpolation doesn't use it.", "Its magnetic state has less symmetry than its space group, as has any distortion that comes with it, which can split modes, and where it makes two kinds of one named point, the softer is listed.", "The LO–TO splitting is from Born charges and ε∞ found by perturbation theory in our DFT code with PBEsol+U, on the crystal as relaxed in PBEsol+U, with a U of 3.9 eV on Mn, so the longitudinal modes and the highest frequency are less sure than the rest.", "The optical frequencies at Γ are without the shift of the longitudinal modes.", "A negative frequency is an imaginary one.", "Wavevectors q are in the reciprocal axes of the conventional cell.", "The values leave out spin–orbit coupling.", "The remaining notes are on the crystal's structure and ground state.", "Without a U, the gap in r²SCAN+rVV10 of a compound with moments on an open d shell can be several times too narrow.", "r²SCAN+rVV10 can choose the wrong magnetic order, or give one to a crystal that really has none."], "caution": "Some of these results are doubtful; see the notes after them.", "values": {"has_imaginary_modes": null, "highest_frequency_cm-1": 326, "optical_frequencies_at_gamma_cm-1": [26, 30, 30, 35, 43, 44, 46, 48, 51, 51, 54, 54, 54, 56, 57, 59, 62, 65, 68, 74, 82, 83, 84, 86, 86, 90, 92, 95, 105, 116, 118, 142, 146, 147, 150, 152, 152, 161, 161, 165, 167, 189, 194, 198, 198, 199, 199, 206, 207, 209, 242, 244, 247, 247, 248, 248, 248, 272, 275, 277, 287, 293, 294, 302, 302, 302, 302, 314, 318], "highest_longitudinal_frequency_at_gamma_cm-1": 319, "frequencies_at_zone_boundary_cm-1": {"q = (0, 0, 1/2)": [16, 16, 16, 16, 28, 28, 40, 40, 42, 42, 47, 47, 52, 52, 55, 55, 56, 56, 65, 65, 69, 69, 78, 78, 84, 84, 86, 86, 92, 92, 100, 100, 117, 117, 146, 146, 149, 149, 151, 151, 161, 161, 166, 166, 191, 191, 198, 198, 202, 202, 207, 207, 244, 244, 245, 245, 247, 247, 250, 250, 274, 274, 281, 281, 302, 302, 302, 302, 302, 302, 317, 317], "q = (1/2, 0, 1/2)": [25, 25, 38, 38, 39, 39, 43, 43, 44, 44, 44, 44, 49, 49, 55, 55, 64, 64, 71, 71, 72, 72, 78, 78, 83, 83, 84, 84, 85, 85, 106, 106, 141, 141, 142, 142, 160, 160, 162, 162, 171, 171, 174, 174, 189, 189, 194, 194, 201, 201, 217, 217, 225, 225, 228, 228, 251, 251, 252, 252, 276, 276, 277, 277, 302, 302, 302, 302, 308, 308, 326, 326], "q = (1/2, 0, 0)": [30, 30, 35, 35, 38, 38, 40, 40, 43, 43, 46, 46, 50, 50, 55, 55, 65, 65, 68, 68, 74, 74, 78, 78, 84, 84, 85, 85, 85, 85, 105, 105, 139, 139, 145, 145, 160, 160, 162, 162, 171, 171, 174, 174, 189, 189, 194, 194, 202, 202, 216, 216, 225, 225, 229, 229, 250, 250, 253, 253, 273, 273, 281, 281, 302, 302, 302, 302, 308, 308, 326, 326], "q = (1/2, 1/2, 0)": [44, 44, 45, 45, 56, 56, 56, 56, 60, 60, 60, 60, 64, 64, 64, 64, 70, 70, 70, 70, 84, 84, 84, 84, 95, 95, 95, 95, 124, 124, 124, 124, 142, 142, 142, 142, 171, 171, 172, 172, 177, 177, 177, 177, 183, 183, 183, 183, 192, 192, 192, 192, 221, 221, 221, 221, 259, 259, 259, 259, 267, 267, 267, 267, 302, 302, 302, 302, 305, 305, 305, 305], "q = (0, 1/2, 1/2)": [44, 44, 49, 49, 51, 51, 53, 53, 59, 59, 61, 61, 67, 67, 67, 67, 71, 71, 76, 76, 79, 79, 84, 84, 91, 91, 95, 95, 111, 111, 115, 115, 121, 121, 140, 140, 142, 142, 148, 148, 173, 173, 179, 179, 187, 187, 189, 189, 192, 192, 205, 205, 211, 211, 241, 241, 260, 260, 260, 260, 266, 266, 272, 272, 292, 292, 292, 292, 315, 315, 317, 317], "q = (1/2, 1/2, 1/2)": [45, 45, 45, 45, 57, 57, 57, 57, 59, 59, 60, 60, 64, 64, 64, 64, 70, 70, 70, 70, 83, 83, 84, 84, 95, 95, 96, 96, 124, 124, 124, 124, 142, 142, 143, 143, 170, 170, 170, 170, 177, 177, 177, 177, 183, 183, 183, 183, 192, 192, 192, 192, 221, 221, 221, 221, 259, 259, 259, 259, 267, 267, 267, 267, 302, 302, 302, 302, 305, 305, 305, 305], "q = (0, 1/2, 0)": [46, 46, 46, 47, 52, 52, 54, 55, 58, 59, 60, 60, 67, 67, 67, 67, 72, 72, 74, 75, 79, 80, 84, 85, 90, 90, 96, 96, 111, 111, 114, 114, 122, 122, 138, 139, 145, 145, 147, 147, 176, 176, 179, 179, 185, 185, 187, 187, 192, 192, 206, 206, 211, 211, 241, 242, 260, 260, 260, 260, 266, 266, 272, 272, 292, 292, 292, 292, 315, 315, 317, 317]}, "dispersion_cm-1": {"(ζ, 0, 0)": {"ζ = 0": [0, 0, 0, 26, 30, 30, 35, 43, 44, 46, 48, 51, 54, 54, 54, 54, 56, 58, 59, 62, 65, 68, 74, 83, 84, 85, 86, 86, 90, 92, 95, 105, 116, 118, 142, 146, 147, 150, 152, 161, 161, 165, 167, 174, 194, 198, 199, 199, 199, 206, 207, 209, 213, 242, 246, 247, 247, 248, 248, 255, 272, 275, 278, 287, 294, 302, 302, 302, 302, 312, 314, 318], "ζ = 1/4*": [17, 21, 29, 33, 33, 34, 34, 43, 43, 48, 48, 49, 50, 52, 55, 55, 56, 58, 60, 64, 70, 75, 76, 83, 84, 84, 85, 86, 86, 90, 100, 106, 135, 137, 141, 142, 146, 148, 161, 162, 164, 167, 173, 181, 192, 192, 193, 198, 198, 205, 210, 212, 216, 233, 234, 242, 248, 251, 251, 255, 272, 274, 279, 283, 302, 302, 302, 302, 302, 309, 321, 322], "ζ = 1/2": [30, 30, 35, 35, 38, 38, 40, 40, 43, 43, 46, 46, 50, 50, 55, 55, 65, 65, 68, 68, 74, 74, 78, 78, 84, 84, 85, 85, 85, 85, 105, 105, 139, 139, 145, 145, 160, 160, 162, 162, 171, 171, 174, 174, 189, 189, 194, 194, 202, 202, 216, 216, 225, 225, 229, 229, 250, 250, 253, 253, 273, 273, 281, 281, 302, 302, 302, 302, 308, 308, 326, 326]}, "(0, ζ, 0)": {"ζ = 0": [0, 0, 0, 26, 30, 30, 35, 43, 44, 46, 48, 51, 51, 54, 54, 54, 56, 57, 59, 62, 65, 68, 74, 82, 84, 86, 86, 88, 90, 92, 95, 105, 116, 142, 146, 147, 147, 150, 152, 152, 161, 165, 167, 189, 194, 198, 199, 199, 199, 206, 207, 209, 214, 242, 244, 247, 247, 248, 248, 248, 272, 275, 277, 287, 293, 294, 302, 302, 302, 314, 318, 319], "ζ = 1/4*": [-23, -17, 34, 39, 40, 43, 44, 45, 52, 58, 58, 60, 61, 62, 63, 64, 68, 68, 70, 72, 75, 79, 80, 87, 90, 93, 93, 94, 112, 112, 114, 115, 140, 142, 144, 146, 166, 168, 170, 173, 174, 175, 175, 178, 179, 181, 185, 193, 194, 199, 200, 204, 210, 216, 218, 226, 246, 248, 250, 251, 269, 271, 271, 275, 291, 291, 303, 306, 310, 311, 319, 320], "ζ = 1/2": [46, 46, 46, 47, 52, 52, 54, 55, 58, 59, 60, 60, 67, 67, 67, 67, 72, 72, 74, 75, 79, 80, 84, 85, 90, 90, 96, 96, 111, 111, 114, 114, 122, 122, 138, 139, 145, 145, 147, 147, 176, 176, 179, 179, 185, 185, 187, 187, 192, 192, 206, 206, 211, 211, 241, 242, 260, 260, 260, 260, 266, 266, 272, 272, 292, 292, 292, 292, 315, 315, 317, 317]}, "(0, 0, ζ)": {"ζ = 0": [0, 0, 0, 26, 30, 30, 35, 43, 44, 46, 48, 51, 51, 54, 54, 54, 56, 57, 59, 65, 68, 68, 76, 82, 83, 84, 86, 86, 91, 92, 95, 105, 116, 118, 142, 147, 149, 150, 151, 152, 161, 161, 165, 167, 189, 198, 198, 199, 199, 199, 207, 209, 242, 244, 245, 247, 247, 248, 248, 251, 272, 277, 277, 287, 293, 302, 302, 302, 302, 308, 314, 318], "ζ = 1/4*": [8, 8, 14, 23, 23, 35, 37, 39, 43, 46, 46, 48, 51, 53, 53, 55, 56, 58, 61, 66, 67, 69, 76, 80, 83, 84, 86, 86, 91, 93, 96, 103, 116, 118, 144, 147, 148, 150, 151, 152, 161, 161, 165, 167, 189, 195, 198, 198, 200, 201, 207, 208, 243, 244, 245, 246, 247, 247, 249, 251, 273, 276, 278, 284, 297, 302, 302, 302, 302, 306, 315, 318], "ζ = 1/2": [16, 16, 16, 16, 28, 28, 40, 40, 42, 42, 47, 47, 52, 52, 55, 55, 56, 56, 65, 65, 69, 69, 78, 78, 84, 84, 86, 86, 92, 92, 100, 100, 117, 117, 146, 146, 149, 149, 151, 151, 161, 161, 166, 166, 191, 191, 198, 198, 202, 202, 207, 207, 244, 244, 245, 245, 247, 247, 250, 250, 274, 274, 281, 281, 302, 302, 302, 302, 302, 302, 317, 317]}}, "density_of_states": {"bin_width_cm-1": 20, "percent_of_modes": [1, 4, 12, 12, 9, 4, 3, 7, 7, 9, 5, 3, 6, 5, 3, 8, 1], "percent_imaginary": 1.5}, "mean_frequency_cm-1": null, "zero_point_energy_meV_per_atom": null, "vibrational_entropy_J_per_K_mol_atoms": null, "isochoric_heat_capacity_J_per_K_mol_atoms": null}, "structure": {"cell": {"a": 8.435, "b": 4.016, "c": 17.006}, "sites": [["Mn", "4c", 0.1282, 0.25, 0.1301], ["Sn", "4c", 0.0689, 0.25, 0.7364], ["Sn", "4c", 0.1949, 0.25, 0.456], ["S", "4c", 0.02, 0.25, 0.8903], ["S", "4c", 0.1462, 0.25, 0.2716], ["S", "4c", 0.3704, 0.25, 0.0579]], "relaxed_in": "r²SCAN+rVV10", "starting_structure": "a calculated one from the Alexandria database"}, "ground_state": {"method": "r²SCAN+rVV10", "program": "our DFT code", "energy_above_hull_meV_per_atom": 105, "magnetic_order": "antiferromagnetic"}, "notes_on_the_results": {"notes": ["It isn't settled whether any mode is imaginary. Although no mode is imaginary at the wavevectors that were calculated, the interpolation makes 1.5% of the modes between them imaginary, down to 39i cm⁻¹. Calculated directly at q = (1/2, 1/4, 0), where it gave 38i, the lowest mode is 36 cm⁻¹. At its other dips, calculated directly, the lowest mode is 33 cm⁻¹ at q = (0, 1/4, 1/2).", "The zone's boundary is listed only where a wave doubles the cell. The softest mode there has 63% of its kinetic energy on Sn, 24% on S and 14% on Mn, and moves the atoms mostly along b.", "The sums over the modes don't count as values, since they need every mode to be real, which is in doubt. With every imaginary mode, which is 1.5% of all, taken as a real one of the same size, the sums over the zone give a mean frequency of 153 cm⁻¹, a zero-point energy of 28.5 meV per atom, and at 298 K an entropy of 38.9 and a heat capacity of 23.5 J/(K·mol of atoms).", "The forces are those of its calculated antiferromagnetic order at 0 K.", "The dispersion's lines are in the reciprocal axes of the conventional cell, and run from Γ up to the wave that doubles the primitive cell. A point with * is interpolated, which is least sure for the lowest branches, and can make a real mode imaginary. At ζ = 0 the longitudinal modes have their shift for that direction. On a superlattice under 10 Å across, a low mode with * can be off by half or more, as one was in our test of HfVGe. The moments make some equivalent directions unlike. Each line is only one of those, and its indices don't say which. Here the interpolation may well make the lowest modes too soft."]}, "run_times": {"this_property": ["Our DFT code, r²SCAN+rVV10 single point, 201 runs (spin-polarised): from 45 s (48 atoms, 48 k-points) to 16 min (96 atoms, 24 k-points) on 16 vCPUs, summing to 15 h.", "Our DFT code, PBEsol+U single point, 3 runs (48 atoms, spin-polarised): from 17 s (8 k-points) to 40 s (48 k-points) on 16 vCPUs (Intel Xeon), summing to 76 s.", "Our DFT code, PBEsol+U search for the lowest filling of the orbitals (48 atoms, 4 k-points, spin-polarised, light settings): 63 s on 4 vCPUs (Intel Xeon).", "Our DFT code, PBEsol+U relaxation, 2 runs (48 atoms, spin-polarised): 56 s (48 k-points, 2 steps) and 70 s (16 k-points, 9 steps) on 16 vCPUs (Intel Xeon).", "Our DFT code, PBEsol+U single point with band energies, 2 runs (48 atoms, 48 k-points, spin-polarised): 59 s (bands at 5 k-points) and 2.1 min (bands at 63 k-points) on 16 vCPUs (Intel Xeon).", "Our DFT code, PBEsol+U DFPT permittivity and Born charges with their ground state (48 atoms, 48 k-points, further k-points of its own for the field's response, spin-polarised): 30 min on 16 vCPUs (Intel Xeon).", "phonopy, phonon spectrum and thermal properties from given force constants (24 atoms): 7 s on 4 vCPUs (AMD EPYC).", "phonopy, phonon density of states from given force constants (24 atoms): 3 s on 4 vCPUs (AMD EPYC).", "phonopy, phonon dispersion from given force constants (24 atoms): 3 s on 4 vCPUs (AMD EPYC).", "Together these used 242 vCPU-hours."]}}